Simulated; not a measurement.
{"formula": "MoSe2", "space_group": "P6_3/mmc", "property": "point defect", "of": {"defect": "F on Se's site"}, "method": {"name": "DD-RSH-CAM supercell at one k-point, with the atoms held where r²SCAN+rVV10 left them after a search in PBEsol, and corrected for its size", "program": "VASP 6.6.1, with our DFT code for the band gap and the permittivities, and pydefect 0.10.1 for the correction", "known_error": "Seventeen donors' levels were 0.19 eV from measured ones on average, but the six deeper than 0.1 eV were 0.4 off and the worst 1.7."}, "notes": ["Charges from +1 to −1 were calculated, in a supercell of 54 atoms whose images lie 9.9 Å apart. There, at one mean-value k-point, away from Γ, VASP relaxed nine defect structures with PBEsol, and then, with r²SCAN+rVV10, the best at each charge that the defect held. A relaxation stops, often at its first step in the second functional, once it is predicted to gain under 4 meV more in the first or 8 meV in the second, and that gain is counted. One that runs out of steps may have up to 50 meV left. The size correction (after Kumagai and Oba) uses a static permittivity of 6.5 to 16.3 by axis.", "VASP then ran DD-RSH-CAM on three of the defect's structures and on the perfect cell, with the atoms held. Those are the states that were stable in r²SCAN or might become so, and the hybrid hasn't tested any other charge. The valence-band top is the perfect cell's highest level, moved by r²SCAN's step from its k-point to the true top, and the gap of 1.4 eV is DD-RSH-CAM's by our DFT code. DD-RSH-CAM's share of exact exchange falls from 100% at short range to 8% at long range, which is the inverse of the crystal's electronic permittivity, and is half way between at 0.4 Å. Where a band edge is made of d levels whose shell isn't full, DD-RSH-CAM's gap can be far too wide: by 1 to 3 eV in the monoxides from MnO to NiO (Liu et al., 2020, J. Phys.: Condens. Matter 32, 015502). In our tests it is 0.7 eV too wide in TiO₂, whose shell is empty, and in LiCoO₂, whose cobalt has no moment, it is 6.5 eV where HSE06 gives 4.2.", "Only the nearest neighbours are listed, so longer bonds may be left out.", "The remaining notes are on the crystal's structure and ground state.", "A real form can lie above another if it is made at high pressure or temperature. DFT can also misrank two forms, as r²SCAN puts rutile above anatase, and hcp Co above bcc."], "caution": "Some of these results are doubtful; see the notes after them.", "structure": {"cell": {"a": 3.309, "c": 13.224}, "sites": [["Mo", "2b", 0, 0, 0.25], ["Se", "4f", "1/3", "2/3", 0.1248]], "relaxed_in": "r²SCAN+rVV10", "starting_structure": "a calculated one from the Materials Project"}, "values": {"host_band_gap_eV": 1.45, "stable_charges": [1, 0], "transition_levels": [{"charges": "+1/0", "above_valence_band_eV": 0.46, "below_conduction_band_eV": 0.99}]}, "ground_state": {"method": "r²SCAN+rVV10", "program": "our DFT code", "energy_above_hull_meV_per_atom": 6, "magnetic_order": "none"}, "notes_on_the_results": {"notes": ["The perfect crystal gains by a distortion that a defect or a carrier set off in another calculation, so it is probably unstable at 0 K, and these numbers are for the undistorted form.", "As the Fermi level rises through the gap, the defect's charge goes from +1 to 0. (+1/0) lies 0.46 eV above the valence-band top and 0.99 eV below the conduction-band bottom. No negative state was found to be stable in the gap (though the crossing (0/−1) lies only 0.11 eV inside the conduction band).", "Counting from the valence-band top, the study from r²SCAN+rVV10's energies, in HSE06's gap of 1.5 eV, has (+1/0) at 0.63 eV; (0/−1) at 1.42 eV. That puts (+1/0) 0.84 eV and (0/−1) 0.05 eV below HSE06's conduction-band bottom.", "At a charge of +1, it has 3 Mo at 2.23 Å, where Se had 3 Mo at 2.53 Å, and lies 0.5 Å off the site. At a charge of 0, with one unpaired electron and 74% of the atoms' spin on one Mo, it has 2 Mo at 2.16 Å, where Se had 3 Mo at 2.53 Å, and lies 0.5 Å off the site.", "The remaining notes are on the crystal's structure and ground state.", "The crystal lies 6 meV per atom above another structure of this formula, one from the Materials Project in space group R3m.", "At its size, the gap in r²SCAN+rVV10 is typically 20 to 40% too narrow, by our tests, and can be under half the real one."]}, "run_times": {"this_property": ["Our DFT code, r²SCAN DFPT permittivity and Born charges with their ground state (6 atoms, 128 k-points, 128-point k-mesh for the density and further k-points of its own for the field's response): 27 s on 4 vCPUs (Intel Xeon 6975P-C).", "Our DFT code, RPA@r²SCAN dielectric matrix at one q-point with its ground state (6 atoms, 9 k-points, 1,126 empty bands, 150 eV screening cutoff): 11 s on 16 vCPUs (Intel Xeon).", "Our DFT code, DD-RSH-CAM single point (6 atoms, 128 k-points): 19 s on 16 vCPUs (AMD EPYC).", "Our DFT code, DD-RSH-CAM's screened stand-in single point with band energies (6 atoms, 128 k-points, bands at 3 k-points): 21 s on 16 vCPUs (AMD EPYC).", "Our DFT code, r²SCAN single point, 2 runs (6 atoms): 4 s (98 k-points) and 5 s (363 k-points) on 4 vCPUs (Intel Xeon).", "Our DFT code, r²SCAN single point with band energies, 4 runs (6 atoms): from 3 s (98 k-points, bands at 22 k-points) to 7 s (98 k-points, bands at 70 k-points) on 4 vCPUs, summing to 19 s.", "Our DFT code, HSE06 single point with band energies (6 atoms, 128 k-points, bands at 3 k-points): 32 s on 16 vCPUs (AMD EPYC).", "Our DFT code, r²SCAN DFPT Γ-point phonons, permittivity and Born charges with their ground state (6 atoms, 128 k-points, 128-point k-mesh for the density and further k-points of its own for the field's response): 53 s on 4 vCPUs (AMD EPYC).", "pydefect, finite-size charge corrections, 10 runs: 2 to 3 s each on 4 vCPUs (AMD EPYC), summing to 22 s.", "Its runs, timed or not, include those on the perfect crystal, and the semilocal search for the defect's structures."]}}